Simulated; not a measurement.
{"formula": "Ca3Al2N4", "space_group": "Pnna", "property": "band gap", "method": {"name": "HSE06, without phonons or spin–orbit coupling, but for the values that name the coupling", "program": "dft", "known_error": "In our tests on 150 semiconductors to which it gave 1 to 4 eV, HSE06 missed the measured gap by 0.3 eV on average, and was up to about 1 eV too narrow in ionic ones."}, "notes": ["Coordinates of k are in the reciprocal axes of the conventional cell."], "values": {"band_gap_eV": 3.63, "gap_type": "direct", "valence_top_at": "Γ", "conduction_bottom_at": "Γ", "least_direct_gap_eV": 3.63, "band_gap_with_spin_orbit_eV": 3.63}, "structure": {"cell": {"a": 5.637, "b": 9.724, "c": 9.019}, "sites": [["Ca", "4c", 0.25, 0, 0.0969], ["Ca", "8e", 0.1173, 0.1548, 0.4148], ["Al", "4c", 0.25, 0, 0.7703], ["Al", "4d", 0.6661, 0.25, 0.25], ["N", "8e", 0.0086, 0.0963, 0.6663], ["N", "8e", 0.1194, 0.6466, 0.6231]], "relaxed_in": "r²SCAN", "starting_structure": "a calculated one from the Open Quantum Materials Database"}, "ground_state": {"method": "r²SCAN", "program": "dft", "energy_above_hull_meV_per_atom": 9, "band_gap_eV": 3.04, "magnetic_order": "none"}, "notes_on_the_results": {"notes": ["The valence bands are as high at a point near k = (0.49, 0.08, 0.5), to within 0.01 eV.", "Spin–orbit coupling doesn't change the gap in r²SCAN on this structure, and so is taken not to change HSE06's.", "The remaining notes are on the crystal's structure and ground state.", "The crystal lies 9 meV per atom above another structure of this formula, a measured one (COD 4321678) in space group P2_12_12_1."]}, "run_times": {"this_property": ["HSE06 single point with band energies (36 atoms, 12 k-points, bands at 5 k-points): 32 s on 16 vCPUs (AMD EPYC).", "r²SCAN+SOC single point with band energies (36 atoms, 24 k-points, with a search for the band edges over many further k-points): 27 s on 16 vCPUs (AMD EPYC).", "Together these used 16 vCPU-minutes.", "Of these, the runs added for a study of the band edges with spin–orbit coupling (methods run: r²SCAN+SOC) used 7.2 vCPU-minutes.", "A calculation may also rest on runs that weren't added for it."]}}